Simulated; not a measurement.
{"formula": "MnCr3Te8", "space_group": "R-3m", "property": "magnetocrystalline anisotropy and orbital moments", "method": {"name": "r²SCAN with spin–orbit coupling, in the projected form, by second variation, summed by tetrahedra, without the spins' canting", "program": "dft", "known_error": "On 20 ferromagnetic metals in our tests, given their measured structures and orders, it had the measured easy direction for 16 and the anisotropy constant within a factor of two for 10, but another order can reverse its sign. r²SCAN has no unique form for spins that can tilt. On 60 random magnets with small cells, in the DFT code but with smearing, older PAW data and coarser k-meshes, the spin–orbit part in its multicollinear form, which we trust less, differed from the projected form's by a median of 21%, and had the other sign for 6."}, "notes": ["These values belong to the calculated collinear order, which may well not be the real one, and another order would have others.", "The anisotropy is for 0 K, and includes the dipolar energy. We haven't tested the orbital moments against measurements.", "An element's sites are numbered as they come in the structure.", "The remaining notes are on the crystal's structure and ground state.", "r²SCAN+rVV10 can give a metal moments that are too large, or that the real one lacks, and can choose the wrong order."], "structure": {"cell": {"a": 7.603, "c": 19.224}, "sites": [["Mn", "3a", 0, 0, 0], ["Cr", "9e", 0.5, 0, 0], ["Te", "6c", 0, 0, 0.2514], ["Te", "18h", 0.1663, 0.8337, 0.0814]], "relaxed_in": "r²SCAN+rVV10", "starting_structure": "a calculated one from the Alexandria database"}, "values": {"anisotropy_constant_MJ_per_m3": -1.78, "anisotropy_energy_meV_per_magnetic_atom": -0.89, "easy_plane_at_right_angles_to": "[−0.02 0.02 1]", "direction_is_clear_of_the_k_point_error": true, "field_that_turns_it_out_of_the_plane_T": 12, "spin_magnetisation_T": 0.39, "orbital_moments_μB": {"spins along [−0.02 0.02 1]": {"Mn": 0.062, "Cr": 0.007, "Te2": 0.015, "Te1": 0.013}, "spins along [1 −1 0.01]": {"Mn": 0.065, "Cr": 0.013, "Te2": 0.018, "Te1": 0.017}}}, "ground_state": {"method": "r²SCAN+rVV10", "program": "dft", "energy_above_hull_meV_per_atom": 20, "magnetic_order": "ferromagnetic"}, "notes_on_the_results": {"notes": ["Spin–orbit coupling is added to the collinear state by second variation. In r²SCAN the spin moments within atomic spheres are Mn 3.48, Cr 2.96, Te2 −0.19, Te1 −0.19 μB. The magnetic atoms are taken to be those of Mn and Cr.", "The spins lie in the plane at right angles to [−0.02 0.02 1]. Along [−0.02 0.02 1] they cost 0.89 meV per magnetic atom more, so K = −1.78 MJ/m³, to within about 0.14 from the k-points and how they are summed.", "In meV per magnetic atom, the energy along [1 −1 0.01] less that along [−0.02 0.02 1] is made of −0.81 from spin–orbit coupling in second variation with smearing, −0.04 from removing the smearing and −0.04 from the dipolar fields between the atoms (without a sample's shape). Half the change in each element's spin–orbit energy is Mn +0.02, Cr +0.04, Te −0.60. That splits what two elements cause together equally between them, and would add up to the first part if second order were exact.", "Orbital moments are means over a site's atoms, projected on orthogonalised (Löwdin) atomic orbitals, in second variation, and positive where parallel to the atom's spin.", "It counts as an easy plane, so no magnetic hardness is given.", "The dipolar part is summed over the spin density of the run without spin–orbit coupling. It leaves out each atom's field on itself, taking an atom to be all the points that lie nearest to it.", "In its projected form, r²SCAN sees the spin density only along the direction that is being tested, so a tilt of the spins away from that direction has no exchange field. Symmetry lets the spins cant when they lie along some of these directions. The projected form leaves out the energy of that canting, which can exceed the whole anisotropy, and reverse its sign.", "The finest k-mesh has 3,375 points. The directions' energies are summed on it by tetrahedra, which have no smearing but converge more slowly with the k-mesh. The density, the spin and orbital moments and the elements' shares have a Gaussian smearing of 0.1 eV. The PAW data and the cutoff, of 528 eV, are the defaults of the DFT code.", "The remaining notes are on the crystal's structure and ground state.", "The crystal's relaxation began in space group C2/m with 12 atoms in the primitive cell, and ended within 0.03 Å of the higher symmetry of space group R-3m."]}, "run_times": {"this_property": ["r²SCAN single point (12 atoms, 5×5×5 k-mesh, spin-polarised): 1.7 min on 8 vCPUs (Intel Xeon).", "NumPy and SciPy, dipolar sum over the spin density: 8 s on 8 vCPUs (Intel Xeon).", "r²SCAN single point with force-theorem magnetic anisotropy, continued from the converged state, 2 runs (12 atoms, 5×5×5 k-mesh, spin-polarised): 5.6 min (10×10×10 k-mesh for the non-self-consistent bands) and 14 min (15×15×15 k-mesh for the non-self-consistent bands) on 8 vCPUs (Intel Xeon).", "Together these used 2.9 vCPU-hours."]}}